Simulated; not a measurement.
{"material": "Rh(001) on MoN(0001) (δ-MoN structure)", "family": "metal films on conducting carbides and nitrides", "design": {"metal": "Rh(001)", "substrate": "MoN(0001)"}, "interface": "Rh(001) on MoN(0001) (δ-MoN structure)", "metal_structure": "fcc", "model": "A clean film on a clean face, at 0 K. It is strained to a common cell with at least six of its atoms to a layer, and never to a smaller one or a multiple of that, even where the two lattices match, so it usually meets the face at many different sites. The work of adhesion is the work to part them, or twice the metal's surface energy if that is less. The contact angle follows from it by the Young–Dupré equation.", "method": "r²SCAN+rVV10 with PAW at 450 eV, in the DFT code. The learned potential PET-MAD searched for the face's reconstruction and the film's placing, and DFT relaxed the lowest that it found, with the ceramic's lower half held and the film's outer layers rigid. There is no dipole correction. Each material's crystal and surface energy, and an insulator's band edges, were calculated once beforehand, and aren't among this design's timed runs.", "check_against_measurements": {"summary": "The work of adhesion was compared with published wetting, mostly read at second hand (Samsonov 1980, Xiao 1996, Nicholas 1998, Frage 2002, and others). Nearly all is of liquid drops, whose works were divided by 0.78, the median ratio of the liquids' measured tensions to the calculated surface energies. Only six pairs on these crystals were scored, too few for a verdict. Changes between Ag, Cu, Co and Ni on TiN were 0.89 J/m² off, against 1.68 for predicting none. The one change of substrate was 2.7 J/m² off, against a single doubtful angle for Co on ZrN, so the least change is supported only for a change of metal. On TiN and TiC, Ag, Cu, Co and Sn came out 0.5 to 1.2 J/m² too high. Pairs that reacted in the laboratory or were disputed were left out, though some are allowed here, such as Co on TiC. The angle was not scored, and the height is unchecked. Those six are all on the rock salt structure. Two that were found later, Cu on Mo₂C and Ag on Ti₂SnC, were missed by 0.1 and 0.2 J/m². The second was calculated to wet fully, so its value is just twice silver's surface energy. The other structures are unchecked, as are films of Sb, Bi and compounds.", "properties": {"work of adhesion": {"bar": "missed, with an error in a change of 1.30 J/m² where at most 0.45 was allowed, on 4 independent changes where 8 were needed", "least_change_taken_as_resolved": "1.5 J/m²"}}}, "known_limit": "The work to part is the strained film's, while the metal's surface energy is the unstrained one. The contact angle, the cap on the work of adhesion and any interface energy therefore mix the two, and may be biased where the strain changes the film's area by over 5%, as it does in this cell. The size of that bias wasn't calculated.", "work_of_adhesion_J_per_m2": 3.94, "work_to_part_J_per_m2": 3.94, "work_to_part_before_sides_relax_J_per_m2": 4.47, "work_to_part_by_PET_MAD_J_per_m2": 2.98, "given_back_as_sides_relax_J_per_m2": {"film": 0.3, "ceramic": 0.23}, "contact_angle_degrees": 74, "metal_surface_energy_J_per_m2": 3.08, "ceramic_surface_energy_mean_of_both_faces_J_per_m2": 2.77, "first_layer_above_highest_ceramic_atom_angstrom": 1.3, "first_layer_to_nearest_ceramic_atom": {"Rh–N": {"least_angstrom": 1.84, "mean_angstrom": 2.24, "film_atoms": 15, "film_atoms_near_the_least": 10, "near_means_within_angstrom": 0.35}, "Rh–Mo": {"least_angstrom": 2.56, "mean_angstrom": 2.79, "film_atoms": 15, "film_atoms_near_the_least": 13, "near_means_within_angstrom": 0.35}}, "in_the_top_angstrom_of_a_cell_of_the_bare_face": "2 N", "area_angstrom2": 113.5, "film_principal_strains": [0.0468, 0.0072], "angle_as_laid_between_film_shortest_in_plane_bond_and_face_shortest_repeat_degrees": 13.9, "k_mesh": [3, 3, 1], "crystals": ["MoN is indexed in P63mc, with a = 5.723 Å, c = 5.630 Å, as DFT relaxed it. It started from the Crystallography Open Database's entry 1532798, which PET-MAD relaxed first."], "structure_relaxed_by_PET_MAD": {"cell_angstrom": [[11.447, 0.0, 0.0], [-5.723, 9.913, 0.0], [0.0, 0.0, 28.777]], "elements": ["N", "N", "N", "N", "N", "N", "N", "N", "N", "N", "N", "N", "Mo", "Mo", "Mo", "Mo", "Mo", "Mo", "Mo", "Mo", "Mo", "Mo", "Mo", "Mo", "Mo", "Mo", "Mo", "Mo", "N", "N", "N", "N", "N", "N", "N", "N", "N", "N", "N", "N", "N", "N", "N", "N", "Mo", "Mo", "Mo", "Mo", "Mo", "Mo", "Mo", "Mo", "Mo", "Mo", "Mo", "Mo", "Mo", "Mo", "Mo", "Mo", "N", "N", "N", "N", "N", "N", "N", "N", "N", "N", "N", "N", "N", "N", "N", "N", "Mo", "Mo", "Mo", "Mo", "Mo", "Mo", "Mo", "Mo", "Mo", "Mo", "Mo", "Mo", "Mo", "Mo", "Mo", "Mo", "N", "N", "N", "N", "N", "N", "N", "N", "N", "N", "N", "N", "N", "N", "N", "N", "Mo", "Mo", "Mo", "Mo", "Mo", "Mo", "Mo", "Mo", "Mo", "Mo", "Mo", "Mo", "Mo", "Mo", "Mo", "Mo", "N", "N", "N", "N", "Rh", "Rh", "Rh", "Rh", "Rh", "Rh", "Rh", "Rh", "Rh", "Rh", "Rh", "Rh", "Rh", "Rh", "Rh", "Rh", "Rh", "Rh", "Rh", "Rh", "Rh", "Rh", "Rh", "Rh", "Rh", "Rh", "Rh", "Rh", "Rh", "Rh", "Rh", "Rh", "Rh", "Rh", "Rh", "Rh", "Rh", "Rh", "Rh", "Rh", "Rh", "Rh", "Rh", "Rh", "Rh", "Rh", "Rh", "Rh", "Rh", "Rh", "Rh", "Rh", "Rh", "Rh", "Rh", "Rh", "Rh", "Rh", "Rh", "Rh"], "positions_angstrom": [[8.576, 3.297, 5.509], [5.714, 8.253, 5.509], [2.853, 3.297, 5.509], [-0.009, 8.253, 5.509], [1.432, 0.835, 5.507], [-1.429, 5.792, 5.507], [7.156, 0.835, 5.507], [4.294, 5.792, 5.507], [1.422, 5.79, 5.5], [4.284, 0.833, 5.5], [7.146, 5.79, 5.5], [10.008, 0.833, 5.5], [5.722, 9.913, 6.669], [8.584, 4.956, 6.669], [-0.001, 9.913, 6.669], [2.86, 4.956, 6.669], [4.248, 2.454, 6.607], [1.387, 7.411, 6.607], [9.972, 2.454, 6.607], [7.11, 7.411, 6.607], [1.474, 2.451, 6.612], [-1.388, 7.408, 6.612], [7.197, 2.451, 6.612], [4.335, 7.408, 6.612], [2.859, 0.045, 6.61], [-0.003, 5.002, 6.61], [8.582, 0.045, 6.61], [5.72, 5.002, 6.61], [0.003, 3.298, 7.914], [-2.858, 8.255, 7.914], [5.727, 3.298, 7.914], [2.865, 8.255, 7.914], [1.44, 0.82, 8.093], [-1.422, 5.777, 8.093], [7.164, 0.82, 8.093], [4.302, 5.777, 8.093], [4.271, 0.84, 8.061], [1.409, 5.797, 8.061], [9.994, 0.84, 8.061], [7.133, 5.797, 8.061], [2.863, 3.303, 8.106], [0.001, 8.26, 8.106], [8.586, 3.303, 8.106], [5.724, 8.26, 8.106], [11.377, 0.058, 9.484], [8.515, 5.015, 9.484], [5.654, 0.058, 9.484], [2.792, 5.015, 9.484], [1.321, 2.517, 9.449], [-1.541, 7.473, 9.449], [7.044, 2.517, 9.449], [4.182, 7.473, 9.449], [0.048, 4.83, 9.457], [-2.814, 9.787, 9.457], [5.772, 4.83, 9.457], [2.91, 9.787, 9.457], [-1.311, 2.506, 9.453], [-4.172, 7.462, 9.453], [4.413, 2.506, 9.453], [1.551, 7.462, 9.453], [2.862, 1.652, 10.747], [-0.0, 6.609, 10.747], [8.585, 1.652, 10.747], [5.723, 6.609, 10.747], [-1.432, 4.131, 10.925], [-4.293, 9.088, 10.925], [4.292, 4.131, 10.925], [1.43, 9.088, 10.925], [0.0, 1.651, 10.925], [-2.862, 6.608, 10.925], [5.723, 1.651, 10.925], [2.862, 6.608, 10.925], [1.432, 4.131, 10.925], [-1.43, 9.088, 10.925], [7.155, 4.131, 10.925], [4.293, 9.088, 10.925], [-5.677, 9.829, 12.33], [-2.815, 4.885, 12.32], [0.038, 9.837, 12.326], [2.896, 4.874, 12.306], [4.181, 2.461, 12.292], [1.308, 7.421, 12.28], [9.916, 2.47, 12.292], [7.055, 7.414, 12.269], [1.528, 2.462, 12.308], [-1.336, 7.412, 12.322], [7.244, 2.463, 12.302], [4.396, 7.418, 12.275], [2.809, 0.12, 12.273], [-0.042, 5.08, 12.29], [8.518, 0.14, 12.271], [5.679, 5.084, 12.256], [0.028, 3.306, 13.7], [-2.87, 8.242, 13.674], [5.715, 3.318, 13.678], [2.818, 8.28, 13.627], [1.41, 0.846, 13.751], [-1.43, 5.781, 13.773], [7.098, 0.841, 13.756], [4.288, 5.791, 13.71], [4.296, 0.811, 13.707], [1.446, 5.795, 13.682], [10.03, 0.827, 13.663], [7.15, 5.789, 13.683], [2.926, 3.4, 16.205], [-0.099, 8.216, 16.204], [8.564, 3.272, 16.073], [5.589, 8.173, 16.2], [-0.019, 0.002, 15.076], [-2.871, 4.961, 15.061], [5.689, 0.019, 15.13], [2.887, 5.024, 15.043], [1.466, 2.503, 15.136], [-1.519, 7.399, 15.135], [7.074, 2.482, 15.085], [4.233, 7.465, 14.986], [0.026, 4.916, 15.139], [2.813, -0.037, 15.071], [5.73, 4.969, 15.068], [8.524, -0.022, 15.056], [-1.398, 2.468, 15.043], [-4.348, 7.451, 15.03], [4.304, 2.493, 15.042], [1.431, 7.475, 15.043], [4.039, 0.826, 16.334], [1.422, 5.815, 16.26], [9.926, 0.782, 16.152], [7.161, 5.837, 16.272], [0.742, 11.09, 17.501], [4.4, 10.969, 17.993], [2.536, 12.997, 17.938], [0.517, 14.843, 17.77], [-1.332, 16.858, 17.617], [2.516, 8.966, 17.61], [8.092, 11.054, 17.535], [6.115, 13.025, 17.452], [4.398, 15.063, 17.522], [2.549, 16.977, 17.538], [6.409, 9.089, 17.726], [-1.295, 12.981, 17.705], [8.229, 14.87, 17.747], [6.329, 16.932, 17.716], [10.112, 9.134, 17.572], [0.6, 8.998, 19.524], [4.397, 8.919, 19.545], [2.408, 10.921, 19.559], [0.529, 12.934, 19.559], [-1.325, 14.956, 19.569], [-3.204, 16.904, 19.533], [8.252, 8.987, 19.529], [6.408, 11.008, 19.55], [4.458, 13.055, 19.585], [2.523, 15.017, 19.569], [0.604, 16.93, 19.552], [10.134, 10.986, 19.535], [8.194, 12.957, 19.561], [6.278, 14.951, 19.545], [4.385, 16.959, 19.498], [0.592, 10.984, 21.383], [4.407, 10.984, 21.383], [2.5, 12.967, 21.383], [0.592, 14.95, 21.383], [-1.316, 16.932, 21.383], [2.5, 9.002, 21.383], [8.223, 10.984, 21.383], [6.315, 12.967, 21.383], [4.407, 14.95, 21.383], [2.5, 16.932, 21.383], [6.315, 9.002, 21.383], [-1.316, 12.967, 21.383], [8.223, 14.95, 21.383], [6.315, 16.932, 21.383], [10.131, 9.002, 21.383], [0.592, 9.002, 23.277], [4.407, 9.002, 23.277], [2.5, 10.984, 23.277], [0.592, 12.967, 23.277], [-1.316, 14.95, 23.277], [-3.224, 16.932, 23.277], [8.223, 9.002, 23.277], [6.315, 10.984, 23.277], [4.407, 12.967, 23.277], [2.5, 14.95, 23.277], [0.592, 16.932, 23.277], [10.131, 10.984, 23.277], [8.223, 12.967, 23.277], [6.315, 14.95, 23.277], [4.407, 16.932, 23.277]]}, "structure_relaxed_by_DFT": {"cell_angstrom": [[11.447, 0.0, 0.0], [-5.723, 9.913, 0.0], [0.0, 0.0, 28.777]], "elements": ["N", "N", "N", "N", "N", "N", "N", "N", "N", "N", "N", "N", "Mo", "Mo", "Mo", "Mo", "Mo", "Mo", "Mo", "Mo", "Mo", "Mo", "Mo", "Mo", "Mo", "Mo", "Mo", "Mo", "N", "N", "N", "N", "N", "N", "N", "N", "N", "N", "N", "N", "N", "N", "N", "N", "Mo", "Mo", "Mo", "Mo", "Mo", "Mo", "Mo", "Mo", "Mo", "Mo", "Mo", "Mo", "Mo", "Mo", "Mo", "Mo", "N", "N", "N", "N", "N", "N", "N", "N", "N", "N", "N", "N", "N", "N", "N", "N", "Mo", "Mo", "Mo", "Mo", "Mo", "Mo", "Mo", "Mo", "Mo", "Mo", "Mo", "Mo", "Mo", "Mo", "Mo", "Mo", "N", "N", "N", "N", "N", "N", "N", "N", "N", "N", "N", "N", "N", "N", "N", "N", "Mo", "Mo", "Mo", "Mo", "Mo", "Mo", "Mo", "Mo", "Mo", "Mo", "Mo", "Mo", "Mo", "Mo", "Mo", "Mo", "N", "N", "N", "N", "Rh", "Rh", "Rh", "Rh", "Rh", "Rh", "Rh", "Rh", "Rh", "Rh", "Rh", "Rh", "Rh", "Rh", "Rh", "Rh", "Rh", "Rh", "Rh", "Rh", "Rh", "Rh", "Rh", "Rh", "Rh", "Rh", "Rh", "Rh", "Rh", "Rh", "Rh", "Rh", "Rh", "Rh", "Rh", "Rh", "Rh", "Rh", "Rh", "Rh", "Rh", "Rh", "Rh", "Rh", "Rh", "Rh", "Rh", "Rh", "Rh", "Rh", "Rh", "Rh", "Rh", "Rh", "Rh", "Rh", "Rh", "Rh", "Rh", "Rh"], "positions_angstrom": [[8.576, 3.297, 5.509], [5.714, 8.253, 5.509], [2.853, 3.297, 5.509], [-0.009, 8.253, 5.509], [1.432, 0.835, 5.507], [-1.429, 5.792, 5.507], [7.156, 0.835, 5.507], [4.294, 5.792, 5.507], [1.422, 5.79, 5.5], [4.284, 0.833, 5.5], [7.146, 5.79, 5.5], [10.008, 0.833, 5.5], [5.722, 9.913, 6.669], [8.584, 4.956, 6.669], [-0.001, 9.913, 6.669], [2.86, 4.956, 6.669], [4.248, 2.454, 6.607], [1.387, 7.411, 6.607], [9.972, 2.454, 6.607], [7.11, 7.411, 6.607], [1.474, 2.451, 6.612], [-1.388, 7.408, 6.612], [7.197, 2.451, 6.612], [4.335, 7.408, 6.612], [2.859, 0.045, 6.61], [-0.003, 5.002, 6.61], [8.582, 0.045, 6.61], [5.72, 5.002, 6.61], [0.003, 3.298, 7.914], [-2.858, 8.255, 7.914], [5.727, 3.298, 7.914], [2.865, 8.255, 7.914], [1.44, 0.82, 8.093], [-1.422, 5.777, 8.093], [7.164, 0.82, 8.093], [4.302, 5.777, 8.093], [4.271, 0.84, 8.061], [1.409, 5.797, 8.061], [9.994, 0.84, 8.061], [7.133, 5.797, 8.061], [2.863, 3.303, 8.106], [0.001, 8.26, 8.106], [8.586, 3.303, 8.106], [5.724, 8.26, 8.106], [11.377, 0.058, 9.484], [8.515, 5.015, 9.484], [5.654, 0.058, 9.484], [2.792, 5.015, 9.484], [1.321, 2.517, 9.449], [-1.541, 7.473, 9.449], [7.044, 2.517, 9.449], [4.182, 7.473, 9.449], [0.048, 4.83, 9.457], [-2.814, 9.787, 9.457], [5.772, 4.83, 9.457], [2.91, 9.787, 9.457], [-1.311, 2.506, 9.453], [-4.172, 7.462, 9.453], [4.413, 2.506, 9.453], [1.551, 7.462, 9.453], [2.862, 1.652, 10.747], [0.0, 6.609, 10.747], [8.585, 1.652, 10.747], [5.723, 6.609, 10.747], [-1.432, 4.131, 10.925], [-4.293, 9.088, 10.925], [4.292, 4.131, 10.925], [1.43, 9.088, 10.925], [0.0, 1.651, 10.925], [-2.862, 6.608, 10.925], [5.723, 1.651, 10.925], [2.862, 6.608, 10.925], [1.432, 4.131, 10.925], [-1.43, 9.088, 10.925], [7.155, 4.131, 10.925], [4.293, 9.088, 10.925], [-5.688, 9.907, 12.278], [-2.838, 4.946, 12.279], [0.042, 9.902, 12.288], [2.891, 4.941, 12.267], [4.226, 2.398, 12.268], [1.357, 7.367, 12.257], [9.966, 2.409, 12.261], [7.098, 7.353, 12.249], [1.46, 2.416, 12.272], [-1.391, 7.372, 12.281], [7.185, 2.432, 12.276], [4.337, 7.389, 12.257], [2.821, 0.13, 12.293], [-0.019, 5.086, 12.307], [8.539, 0.141, 12.288], [5.699, 5.094, 12.278], [0.048, 3.317, 13.725], [-2.872, 8.262, 13.679], [5.708, 3.337, 13.693], [2.822, 8.297, 13.68], [1.426, 0.865, 13.787], [-1.426, 5.789, 13.794], [7.1, 0.859, 13.795], [4.295, 5.814, 13.745], [4.3, 0.815, 13.73], [1.44, 5.807, 13.715], [10.02, 0.833, 13.687], [7.137, 5.804, 13.715], [2.974, 3.436, 16.195], [-0.1, 8.232, 16.207], [8.584, 3.312, 16.064], [5.629, 8.215, 16.17], [-0.012, 0.014, 15.064], [-2.875, 4.991, 15.063], [5.685, 0.036, 15.132], [2.886, 5.047, 15.037], [1.504, 2.539, 15.133], [-1.497, 7.429, 15.107], [7.085, 2.515, 15.086], [4.239, 7.48, 15.031], [0.027, 4.937, 15.141], [2.835, -0.014, 15.085], [5.743, 4.985, 15.092], [8.545, 0.01, 15.088], [-1.41, 2.493, 15.026], [-4.338, 7.476, 15.037], [4.315, 2.498, 15.035], [1.397, 7.483, 15.036], [4.088, 0.832, 16.336], [1.431, 5.835, 16.268], [9.98, 0.844, 16.139], [7.212, 5.883, 16.286], [0.765, 11.097, 17.468], [4.426, 10.996, 17.957], [2.549, 13.01, 17.913], [0.534, 14.848, 17.742], [-1.325, 16.83, 17.612], [2.539, 8.948, 17.514], [8.115, 11.059, 17.532], [6.112, 13.058, 17.362], [4.417, 15.1, 17.502], [2.566, 17.008, 17.544], [6.404, 9.103, 17.71], [-1.273, 12.971, 17.687], [8.243, 14.857, 17.712], [6.339, 16.955, 17.693], [10.11, 9.144, 17.586], [0.627, 9.004, 19.497], [4.402, 8.928, 19.504], [2.44, 10.923, 19.523], [0.552, 12.934, 19.532], [-1.311, 14.965, 19.541], [-3.192, 16.914, 19.518], [8.255, 8.993, 19.514], [6.424, 11.016, 19.53], [4.487, 13.07, 19.547], [2.547, 15.03, 19.533], [0.618, 16.941, 19.51], [10.154, 10.997, 19.512], [8.198, 12.969, 19.529], [6.29, 14.969, 19.518], [4.4, 16.974, 19.492], [0.608, 10.992, 21.352], [4.424, 10.992, 21.352], [2.516, 12.975, 21.352], [0.608, 14.958, 21.352], [-1.299, 16.94, 21.352], [2.516, 9.01, 21.352], [8.24, 10.992, 21.352], [6.332, 12.975, 21.352], [4.424, 14.958, 21.352], [2.516, 16.94, 21.352], [6.332, 9.01, 21.352], [-1.299, 12.975, 21.352], [8.24, 14.958, 21.352], [6.332, 16.94, 21.352], [10.148, 9.01, 21.352], [0.608, 9.01, 23.246], [4.424, 9.01, 23.246], [2.516, 10.992, 23.246], [0.608, 12.975, 23.246], [-1.299, 14.958, 23.246], [-3.207, 16.94, 23.246], [8.24, 9.01, 23.246], [6.332, 10.992, 23.246], [4.424, 12.975, 23.246], [2.516, 14.958, 23.246], [0.609, 16.94, 23.246], [10.148, 10.992, 23.246], [8.24, 12.975, 23.246], [6.332, 14.958, 23.246], [4.424, 16.94, 23.246]]}, "run_times": ["search of a film's placings with PET-MAD (188 atoms): 196 s on 16 vCPUs (AMD EPYC).", "r²SCAN+rVV10 relaxation of a slab, 5 runs (60 to 188 atoms): 29 to 1,340 s each on 16 vCPUs (AMD EPYC, Intel Xeon)."]}